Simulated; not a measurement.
{"material": "amorphous SiO₂/largely crystalline HfO₂ with an oxide layer of 75% Mo and 25% P", "family": "dipole layers between amorphous silica and largely crystalline hafnia", "design": {"dopant": "Mo", "codopant": "P", "share": 25}, "added_cations_1e14_per_cm2": {"Mo": 5.44, "P": 1.81}, "method": "Learned potentials made this structure. NEP89 quenched the two films, and PET-MAD relaxed them, and then, with every mass set to 25 u, melted the middle of the stack at 5000 K, held it at 3200 K for 4.5 ps, cooled it to 1400 K in 9 ps and then to 100 K, and relaxed it. r²SCAN at 500 eV (PAW, Γ point, dipole correction) then relaxed it for up to 12 steps, towards 0.12 eV/Å. Atoms tagged 0 stayed where the potentials put them, and those tagged 2 moved as one body. The undoped stacks' and crystalline oxides' values were calculated beforehand in the DFT code, with the same PAW files. A threshold shift is the vacuum step of a blank, which is the same stack with a layer of HfO₂, less this stack's. In trials with P alone, no chain of bonds joined the silica to the hafnia in 3 of 16 cells. The shift of such a cell is that of two separate faces with the oxide between them, and not of a bonded gate stack.", "check_against_measurements": "This method missed its check: for six elements, differences between mean shifts were 0.32 V off, where 0.25 was allowed and predicting no change gives 0.44. That supports a large change's direction, and not its size. The other quantities are unchecked. No measured shift was compared for Mo. No measured shift was compared for P.", "limits": "There is no silicon channel, gate metal or fixed charge, and the layer was put at the interface by hand. The potentials have no explicit long-range electrostatics. PET-MAD's energies favour large dipoles more than r²SCAN's do, so it probably exaggerates differences between layers. The slab's free faces can set its gap. The melt's height is fixed by an assumed volume for each oxide, which the added thickness mostly repeats.", "note": "This is one small glass. Its step scatters from glass to glass by 0.6 to 1.2 V, depending on the layer, so only the mean of many is a prediction. A state's shares are as the DFT code divides it among the atoms, and another division would give other shares.", "zero_of_the_shifts": "The blank only adds HfO₂ to HfO₂, which should shift nothing, yet its vacuum step lies 0.26 ± 0.05 V from that of the stack with no layer, for an unknown cause. So the zero of these shifts is unsure by about that much, and those from the blank were mostly more negative than the measured ones. This layer's mean shift is negative from the blank and positive from the stack with no layer, so the calculation doesn't show which way it moves a threshold.", "r2SCAN": {"vacuum_step_hafnia_less_silica_eV": -0.542, "slab_gap_eV": 1.997, "highest_filled_state_shares": {"Si": 0.0, "O": 0.95, "Hf": 0.05, "Mo": 0.0, "P": 0.0}, "lowest_empty_state_shares": {"Si": 0.0, "O": 0.34, "Hf": 0.05, "Mo": 0.61, "P": 0.0}, "threshold_shift_V": -1.433, "largest_force_left_eV_per_angstrom": 0.149, "dopants": {"Mo": {"effective_coordination_number": 4.75, "oxygen_bond_angstrom": 1.847, "share_of_its_oxygens_on_Si": 0.16, "share_of_its_oxygens_on_Hf": 0.71}, "P": {"effective_coordination_number": 3.91, "oxygen_bond_angstrom": 1.531, "share_of_its_oxygens_on_Si": 0.38, "share_of_its_oxygens_on_Hf": 0.25}}, "Si_O_Si_bridges": 43, "oxygens_on_one_Si": 10, "O_O_bonds": 0}, "structure_from_the_learned_potentials": {"cell_angstrom": [10.5, 10.5, 31.0], "elements": "Si Si O O O Si O Si Si O O Si O O Si O O O O O O Si O O Si Si Si Si O O O Si O O O O Si O Si O O O O O Si O O O Si O O Si O Si O O Si O O O Si O Si O O O O O Si O Si O O O O Hf O Hf O Hf O O Hf O Hf Hf O O Hf O O O Hf O Hf O Hf O O O Hf O Hf O Hf Hf O Hf O O O O O O O O O O O O Hf O O O O Hf Hf O O Hf O O O Hf Hf Hf O Hf O O Hf O O O O Mo O Mo O O Mo P O O P O O O O Mo O O O O O O O O Mo Mo O O O O O", "tags": "0110110001000111101101101011110110011101111111001001001110100000110001002121111122221222211212122111112211122121112121212212121212222122211122111111111111111111111111111111111", "positions_angstrom": [[5.265, 9.789, 6.415], [7.551, 5.756, 9.473], [4.354, 6.371, 14.772], [4.364, 3.748, 6.82], [8.594, 5.176, 10.576], [1.339, 4.003, 12.803], [2.082, 4.79, 7.471], [4.171, 7.804, 8.429], [0.012, 1.104, 7.142], [2.302, 10.495, 12.558], [4.382, 6.175, 8.148], [0.307, 8.926, 6.15], [2.952, 1.602, 7.625], [8.028, 1.589, 12.534], [9.233, 9.059, 11.274], [7.88, 4.024, 13.502], [7.06, 5.407, 15.788], [5.263, 8.869, 7.793], [9.647, 2.658, 10.785], [9.132, 0.079, 10.712], [6.665, 4.502, 8.941], [4.87, 6.293, 10.663], [1.784, 2.938, 9.337], [0.81, 10.486, 6.254], [9.35, 1.348, 11.682], [8.231, 9.89, 6.387], [0.823, 10.049, 13.044], [7.506, 8.042, 13.583], [2.356, 5.139, 13.336], [10.437, 0.913, 12.816], [0.596, 0.721, 8.64], [7.93, 5.373, 14.439], [8.899, 6.73, 17.418], [3.448, 6.298, 5.779], [4.139, 8.991, 5.489], [7.946, 8.778, 12.216], [2.796, 1.324, 11.819], [6.414, 3.154, 11.266], [2.056, 1.378, 8.958], [4.541, 4.69, 10.302], [9.297, 8.108, 9.987], [0.998, 9.555, 14.535], [6.435, 6.622, 10.302], [3.704, 2.136, 14.899], [9.904, 4.244, 10.502], [1.98, 2.689, 12.102], [1.498, 8.148, 5.36], [10.365, 4.466, 8.947], [7.085, 2.852, 12.74], [6.758, 9.815, 5.729], [2.825, 8.132, 7.57], [5.694, 3.59, 9.854], [8.307, 6.558, 8.24], [2.994, 7.885, 5.962], [4.096, 7.634, 10.034], [2.85, 0.847, 10.256], [3.926, 5.528, 13.469], [8.932, 0.849, 6.779], [0.114, 8.907, 12.123], [9.318, 9.075, 5.461], [3.603, 5.219, 7.04], [0.397, 2.699, 7.032], [4.455, 2.186, 7.427], [5.073, 0.924, 6.59], [4.468, 6.386, 12.22], [0.401, 4.712, 11.695], [5.297, 2.321, 8.826], [10.45, 8.149, 7.569], [1.056, 3.74, 8.14], [7.426, 6.458, 13.332], [9.045, 8.014, 8.398], [8.076, 9.159, 7.82], [2.008, 5.652, 25.581], [5.888, 5.171, 19.418], [9.004, 5.652, 25.577], [9.043, 8.568, 20.378], [4.262, 1.729, 12.409], [3.918, 6.032, 21.46], [7.329, 7.434, 19.663], [7.198, 0.966, 21.523], [8.997, 2.842, 25.637], [2.003, 0.401, 25.587], [0.255, 1.693, 25.215], [0.259, 0.44, 23.631], [5.738, 8.571, 20.276], [9.01, 9.531, 24.117], [9.009, 0.403, 25.589], [0.254, 3.166, 23.829], [3.756, 6.942, 25.213], [9.192, 9.718, 22.029], [7.187, 2.688, 20.282], [5.506, 8.092, 25.64], [5.227, 3.296, 20.0], [5.501, 0.401, 25.573], [7.179, 5.624, 17.854], [7.264, 0.434, 23.631], [2.007, 4.279, 24.11], [5.693, 7.296, 17.062], [3.395, 4.542, 20.091], [7.394, 9.957, 20.234], [1.516, 9.467, 16.423], [5.307, 9.774, 21.876], [9.001, 4.277, 24.111], [7.242, 5.688, 23.631], [0.182, 5.955, 21.485], [3.615, 0.612, 21.541], [0.548, 4.49, 20.059], [5.499, 4.282, 24.114], [2.008, 2.844, 25.638], [9.02, 4.485, 21.906], [2.006, 8.094, 25.639], [5.298, 1.778, 21.501], [1.94, 9.744, 22.041], [9.092, 1.754, 21.575], [7.26, 8.412, 23.828], [0.269, 9.782, 19.993], [5.501, 5.65, 25.592], [3.322, 2.16, 20.04], [3.744, 0.432, 23.626], [4.95, 2.188, 18.189], [5.507, 9.523, 24.11], [5.498, 2.842, 25.638], [2.042, 7.006, 21.496], [3.757, 8.408, 23.82], [9.427, 5.864, 14.901], [3.751, 1.692, 25.207], [9.204, 3.249, 20.097], [3.753, 3.156, 23.812], [5.485, 4.502, 21.869], [7.255, 6.941, 25.215], [0.259, 8.412, 23.818], [0.26, 5.689, 23.626], [7.248, 3.162, 23.818], [0.285, 0.578, 21.54], [0.259, 6.946, 25.209], [2.008, 9.53, 24.112], [3.76, 5.685, 23.629], [7.282, 5.721, 21.187], [1.974, 1.928, 22.052], [5.702, 7.038, 21.65], [7.252, 1.695, 25.209], [9.011, 8.092, 25.641], [0.851, 1.126, 16.166], [4.627, 4.04, 13.419], [8.41, 5.032, 19.484], [0.144, 2.662, 15.766], [0.595, 2.113, 20.035], [9.723, 7.482, 16.026], [3.306, 8.474, 15.879], [5.209, 9.957, 18.782], [4.902, 0.532, 17.442], [7.916, 2.287, 17.288], [0.535, 3.402, 14.115], [9.02, 2.133, 18.344], [4.561, 2.504, 13.767], [10.048, 9.116, 16.875], [0.213, 7.397, 20.02], [2.932, 10.046, 19.919], [6.073, 2.217, 13.89], [1.961, 3.258, 20.663], [0.673, 3.741, 16.926], [3.847, 7.676, 20.077], [8.886, 7.02, 21.683], [1.943, 4.513, 22.062], [8.782, 2.464, 15.929], [5.996, 8.43, 14.09], [8.576, 8.371, 14.769], [7.176, 3.59, 17.53], [4.977, 8.01, 15.623], [1.986, 8.49, 20.034], [0.95, 7.273, 15.958], [5.429, 9.848, 16.086], [7.006, 1.107, 17.093], [1.903, 8.341, 18.302], [3.178, 0.238, 17.152]]}, "structure_after_r2SCAN": {"cell_angstrom": [10.5, 10.5, 31.0], "elements": "Si Si O O O Si O Si Si O O Si O O Si O O O O O O Si O O Si Si Si Si O O O Si O O O O Si O Si O O O O O Si O O O Si O O Si O Si O O Si O O O Si O Si O O O O O Si O Si O O O O Hf O Hf O Hf O O Hf O Hf Hf O O Hf O O O Hf O Hf O Hf O O O Hf O Hf O Hf Hf O Hf O O O O O O O O O O O O Hf O O O O Hf Hf O O Hf O O O Hf Hf Hf O Hf O O Hf O O O O Mo O Mo O O Mo P O O P O O O O Mo O O O O O O O O Mo Mo O O O O O", "tags": "0110110001000111101101101011110110011101111111001001001110100000110001002121111122221222211212122111112211122121112121212212121212222122211122111111111111111111111111111111111", "positions_angstrom": [[5.265, 9.789, 6.415], [7.498, 5.793, 9.458], [4.018, 6.298, 14.691], [4.364, 3.748, 6.82], [8.55, 5.25, 10.561], [1.203, 3.813, 12.801], [2.082, 4.79, 7.471], [4.171, 7.804, 8.429], [0.012, 1.104, 7.142], [2.179, 10.367, 12.466], [4.382, 6.175, 8.148], [0.307, 8.926, 6.15], [2.952, 1.602, 7.625], [8.06, 1.657, 12.454], [8.94, 9.102, 11.196], [7.771, 4.139, 13.303], [6.724, 5.59, 15.472], [5.263, 8.869, 7.793], [9.261, 2.647, 10.358], [8.797, 0.062, 10.498], [6.665, 4.502, 8.941], [4.774, 6.244, 10.625], [1.772, 2.931, 9.341], [0.81, 10.486, 6.254], [9.165, 1.38, 11.333], [8.231, 9.89, 6.387], [0.609, 10.202, 12.838], [7.043, 8.104, 13.345], [2.123, 5.056, 13.244], [10.486, 1.071, 12.196], [0.596, 0.721, 8.64], [7.678, 5.512, 14.186], [8.458, 6.842, 17.178], [3.448, 6.298, 5.779], [4.139, 8.991, 5.489], [7.575, 8.88, 12.027], [2.789, 1.209, 11.828], [6.292, 3.121, 11.232], [2.056, 1.378, 8.958], [4.465, 4.656, 10.194], [9.223, 8.088, 9.99], [0.55, 10.079, 14.405], [6.335, 6.616, 10.262], [3.959, 1.898, 15.066], [9.747, 4.194, 10.409], [2.082, 2.621, 12.154], [1.498, 8.148, 5.36], [10.365, 4.466, 8.947], [7.059, 2.877, 12.648], [6.758, 9.815, 5.729], [2.825, 8.132, 7.57], [5.656, 3.597, 9.81], [8.307, 6.558, 8.24], [2.994, 7.885, 5.962], [4.027, 7.619, 10.028], [2.881, 0.839, 10.238], [3.692, 5.402, 13.42], [8.932, 0.849, 6.779], [-0.232, 9.012, 12.131], [9.318, 9.075, 5.461], [3.603, 5.219, 7.04], [0.397, 2.699, 7.032], [4.455, 2.186, 7.427], [5.073, 0.924, 6.59], [4.315, 6.195, 12.163], [0.19, 4.376, 11.695], [5.297, 2.321, 8.826], [10.45, 8.149, 7.569], [1.056, 3.74, 8.14], [7.156, 6.534, 13.032], [9.045, 8.014, 8.398], [8.076, 9.159, 7.82], [1.374, 5.656, 25.154], [5.313, 5.238, 19.074], [8.37, 5.656, 25.15], [8.443, 8.602, 19.947], [4.235, 1.489, 12.551], [3.343, 6.088, 21.053], [6.74, 7.483, 19.207], [6.546, 0.99, 21.107], [8.363, 2.846, 25.21], [1.368, 0.405, 25.16], [-0.379, 1.697, 24.788], [-0.376, 0.444, 23.204], [5.136, 8.632, 19.787], [8.376, 9.535, 23.69], [8.374, 0.407, 25.162], [-0.38, 3.17, 23.402], [3.122, 6.945, 24.786], [8.578, 9.726, 21.605], [6.566, 2.717, 19.882], [4.871, 8.095, 25.213], [4.613, 3.375, 19.614], [4.867, 0.405, 25.146], [6.66, 5.793, 17.543], [6.629, 0.438, 23.204], [1.372, 4.283, 23.683], [5.186, 7.373, 16.901], [2.789, 4.606, 19.726], [6.796, 9.988, 19.821], [1.064, 9.547, 16.221], [4.706, 9.823, 21.422], [8.367, 4.281, 23.684], [6.608, 5.692, 23.204], [-0.441, 5.97, 21.077], [3.01, 0.646, 21.098], [-0.071, 4.528, 19.651], [4.864, 4.285, 23.687], [1.374, 2.848, 25.211], [8.401, 4.504, 21.519], [1.372, 8.098, 25.212], [4.656, 1.838, 21.089], [1.303, 9.717, 21.592], [8.45, 1.759, 21.174], [6.626, 8.416, 23.401], [-0.361, 9.832, 19.554], [4.867, 5.653, 25.165], [2.679, 2.217, 19.588], [3.11, 0.436, 23.199], [4.397, 2.299, 17.823], [4.872, 9.527, 23.683], [4.864, 2.846, 25.211], [1.45, 7.023, 21.131], [3.123, 8.412, 23.393], [9.141, 6.021, 14.667], [3.116, 1.696, 24.78], [8.582, 3.282, 19.738], [3.119, 3.16, 23.386], [4.881, 4.56, 21.484], [6.621, 6.945, 24.788], [-0.376, 8.416, 23.391], [-0.374, 5.693, 23.199], [6.614, 3.166, 23.392], [-0.353, 0.596, 21.108], [-0.376, 6.949, 24.782], [1.373, 9.534, 23.685], [3.126, 5.689, 23.202], [6.664, 5.768, 20.822], [1.356, 1.925, 21.62], [5.126, 7.12, 21.217], [6.617, 1.699, 24.782], [8.377, 8.095, 25.214], [0.328, 1.287, 16.379], [4.334, 3.868, 13.491], [7.828, 5.095, 19.143], [-0.3, 2.764, 15.766], [-0.043, 2.143, 19.634], [9.252, 7.651, 15.798], [2.852, 8.526, 15.525], [4.692, 10.154, 18.362], [4.421, 0.711, 16.978], [7.354, 2.457, 16.868], [0.414, 3.201, 14.11], [8.434, 2.247, 17.944], [4.576, 2.372, 13.812], [9.558, 9.262, 16.651], [-0.354, 7.45, 19.667], [2.346, 10.098, 19.51], [6.102, 2.263, 13.83], [1.333, 3.278, 20.245], [0.162, 3.958, 16.844], [3.242, 7.723, 19.699], [8.272, 7.053, 21.264], [1.289, 4.499, 21.643], [8.309, 2.665, 15.584], [5.501, 8.387, 13.766], [8.024, 8.467, 14.603], [6.589, 3.73, 17.135], [4.533, 8.064, 15.391], [1.392, 8.505, 19.727], [0.5, 7.559, 15.577], [5.03, 9.815, 15.782], [6.466, 1.265, 16.621], [1.354, 8.333, 17.993], [2.711, 0.298, 16.735]]}, "run_times": ["melt and quench of 2 cells with the learned potential PET-MAD, 64 runs (175 atoms): 2,249 to 5,786 s each on 4 vCPUs (AMD EPYC, Intel Xeon).", "r²SCAN relaxation, 127 runs (175 atoms): 171 to 1,363 s each on 16 vCPUs (AMD EPYC, Intel Xeon).", "HSE06 single point, 3 runs (175 atoms): 626 to 751 s each on 16 vCPUs (AMD EPYC).", "r²SCAN relaxation (175 atoms): 1,046 s on 16 vCPUs (Intel Xeon)."]}